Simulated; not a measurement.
{"formula": "WOF3", "space_group": "P2_12_12_1", "property": "a calculation that gave no result", "of": {"calculation": "magnetocrystalline anisotropy", "settings": {"functional": "r2SCAN", "self-consistent": false}}, "method": {"name": "magnetocrystalline anisotropy, for the crystal as relaxed in r²SCAN+U (U = 3 eV on W)", "program": "dft"}, "notes": ["The remaining notes are on the crystal's structure and ground state.", "The gap in r²SCAN+U may be too narrow, but a U on Mo or W can also open a gap in a crystal that is really a metal.", "The magnetic orders were compared without spin–orbit coupling, which is strong on W, and can change which is lowest.", "r²SCAN+U can choose the wrong magnetic order, or give one to a crystal that really has none.", "A U can give moments to a compound with one d electron that really has none, as it does the metal SrVO₃, and VO₂, whose ions really pair."], "structure": {"cell": {"a": 5.103, "b": 5.556, "c": 9.226}, "sites": [["W", "4a", 0.1521, 0.1273, 0.1424], ["O", "4a", 0.0152, 0.3785, 0.2418], ["F", "4a", 0.0287, 0.898, 0.7407], ["F", "4a", 0.1714, 0.6447, 0.4978], ["F", "4a", 0.2606, 0.8948, 0.0098]], "relaxed_in": "r²SCAN+U (U = 3 eV on W)", "starting_structure": "a calculated one from the Alexandria database"}, "ground_state": {"method": "r²SCAN+U", "program": "dft", "energy_above_hull_meV_per_atom": 0, "magnetic_order": "antiferromagnetic"}, "notes_on_the_results": {"notes": ["The anisotropy is not settled, since the spins' response to spin–orbit coupling could not be solved in second variation. Self-consistent runs, which don't need that response, weren't made."]}, "run_times": {"this_calculation": ["r²SCAN single point with force-theorem magnetic anisotropy, stopped by an error (20 atoms, 54 k-points, spin-polarised): 60 s on 16 vCPUs (AMD EPYC).", "r²SCAN single point, 2 runs (20 atoms, spin-polarised): 28 s (64 k-points) and 30 s (54 k-points) on 16 vCPUs (AMD EPYC).", "pymatgen, Ewald sums of magnetic dipoles: 1 s on 4 vCPUs (AMD EPYC).", "Together these used 32 vCPU-minutes."]}}